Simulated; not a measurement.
{"material": "amorphous SiO₂/largely crystalline HfO₂ with an oxide layer of 75% Ta and 25% Lu", "family": "dipole layers between amorphous silica and largely crystalline hafnia", "design": {"dopant": "Lu", "codopant": "Ta", "share": 75}, "added_cations_1e14_per_cm2": {"Lu": 1.81, "Ta": 5.44}, "method": "Learned potentials made this structure. NEP89 quenched the two films, and PET-MAD relaxed them, and then, with every mass set to 25 u, melted the middle of the stack at 5000 K, held it at 3200 K for 4.5 ps, cooled it to 1400 K in 9 ps and then to 100 K, and relaxed it. r²SCAN at 500 eV (PAW, Γ point, dipole correction) then relaxed it for up to 12 steps, towards 0.12 eV/Å. Atoms tagged 0 stayed where the potentials put them, and those tagged 2 moved as one body. The undoped stacks' and crystalline oxides' values were calculated beforehand in the DFT code, with the same PAW files. A threshold shift is the vacuum step of a blank, which is the same stack with a layer of HfO₂, less this stack's.", "check_against_measurements": "This method missed its check: for six elements, differences between mean shifts were 0.32 V off, where 0.25 was allowed and predicting no change gives 0.44. That supports a large change's direction, and not its size. The other quantities are unchecked. No measured shift was compared for Lu.", "limits": "There is no silicon channel, gate metal or fixed charge, and the layer was put at the interface by hand. The potentials have no explicit long-range electrostatics. PET-MAD's energies favour large dipoles more than r²SCAN's do, so it probably exaggerates differences between layers. The slab's free faces can set its gap. The melt's height is fixed by an assumed volume for each oxide, which the added thickness mostly repeats.", "note": "This is one small glass. Its step scatters from glass to glass by 0.6 to 1.2 V, depending on the layer, so only the mean of many is a prediction. A state's shares are as the DFT code divides it among the atoms, and another division would give other shares.", "zero_of_the_shifts": "The blank only adds HfO₂ to HfO₂, which should shift nothing, yet its vacuum step lies 0.26 ± 0.05 V from that of the stack with no layer, for an unknown cause. So the zero of these shifts is unsure by about that much, and those from the blank were mostly more negative than the measured ones.", "threshold_shift_of_all_cells_V": {"mean": 0.035, "standard_error": 0.078, "cells": 127, "mean_from_the_stack_with_no_layer": 0.296}, "r2SCAN": {"vacuum_step_hafnia_less_silica_eV": -0.321, "slab_gap_eV": 3.761, "highest_filled_state_shares": {"O": 0.95, "Si": 0.0, "Hf": 0.05, "Ta": 0.0, "Lu": 0.0}, "lowest_empty_state_shares": {"O": 0.59, "Si": 0.41, "Hf": 0.0, "Ta": 0.0, "Lu": 0.0}, "threshold_shift_V": -0.427, "largest_force_left_eV_per_angstrom": 0.113, "dopants": {"Lu": {"effective_coordination_number": 4.92, "oxygen_bond_angstrom": 2.178, "share_of_its_oxygens_on_Si": 0.45, "share_of_its_oxygens_on_Hf": 0.64}, "Ta": {"effective_coordination_number": 4.75, "oxygen_bond_angstrom": 1.931, "share_of_its_oxygens_on_Si": 0.37, "share_of_its_oxygens_on_Hf": 0.56}}, "Si_O_Si_bridges": 39, "oxygens_on_one_Si": 17, "O_O_bonds": 0}, "structure_from_the_learned_potentials": {"cell_angstrom": [10.5, 10.5, 30.0], "elements": "O Si Si O Si Si O O O O O O O O Si Si O Si O O Si O Si O O O O O O O O O Si Si Si Si O Si O O O O O O O O O Si Si Si O O Si O Si Si Si O O Si O Si O O O O O O O O Si O O O O Hf O Hf Hf O O Hf O O Hf O O O O O O O O O Hf O O O O Hf Hf O Hf Hf Hf O O Hf O Hf O O Hf Hf Hf O Hf O Hf Hf O Hf O O O O O O O O O O O O Hf O O Hf O O Hf Hf O O O Ta O O O Ta O Ta O O O O O Ta O O O O Lu Ta O O Ta O Lu O", "tags": "00111101010010011110101010000111100000111001111110000100010111100000100121211221211121122222111212121221122221222221121211111112212111122221121211111111111111111111111111", "positions_angstrom": [[3.792, 8.636, 7.887], [7.759, 6.128, 6.154], [9.84, 1.32, 9.745], [2.86, 8.408, 15.439], [0.007, 8.783, 9.266], [3.493, 8.565, 10.855], [2.529, 9.743, 5.958], [4.143, 4.98, 10.051], [0.84, 8.974, 7.761], [9.601, 7.407, 9.102], [9.82, 1.981, 8.29], [0.315, 0.647, 6.27], [0.616, 8.681, 10.746], [5.934, 2.507, 5.864], [5.158, 8.145, 8.628], [5.804, 10.35, 17.101], [5.199, 1.408, 17.284], [3.167, 0.914, 9.359], [7.571, 7.494, 16.832], [5.305, 6.587, 8.246], [8.742, 8.183, 15.875], [7.894, 6.068, 7.765], [3.03, 5.616, 11.091], [7.062, 10.428, 5.818], [6.424, 3.147, 9.972], [6.581, 5.103, 5.706], [7.075, 1.338, 8.016], [5.059, 8.904, 5.581], [7.426, 7.683, 5.745], [5.016, 8.401, 10.202], [3.577, 8.659, 12.463], [8.514, 1.918, 10.452], [7.998, 3.443, 10.529], [0.003, 4.905, 6.293], [1.467, 10.311, 7.043], [2.9, 5.617, 6.087], [6.392, 8.9, 7.886], [5.436, 4.038, 6.171], [1.878, 4.423, 11.137], [2.756, 7.129, 10.446], [8.12, 3.96, 12.008], [0.161, 3.307, 6.14], [8.515, 2.015, 5.967], [3.632, 5.93, 12.538], [10.224, 7.517, 16.013], [0.537, 1.982, 10.625], [3.028, 2.177, 10.341], [8.583, 5.371, 12.704], [5.95, 2.164, 8.836], [7.073, 1.446, 6.397], [10.377, 5.223, 7.892], [4.625, 1.343, 8.595], [3.629, 8.592, 6.251], [8.682, 4.635, 9.679], [6.535, 8.962, 6.247], [9.963, 1.967, 6.67], [4.356, 5.309, 8.511], [8.951, 9.758, 16.107], [9.2, 5.596, 5.572], [1.817, 2.765, 11.284], [3.092, 10.026, 10.186], [3.439, 8.206, 16.944], [9.692, 10.233, 9.443], [1.372, 5.433, 5.619], [4.016, 4.548, 5.5], [2.956, 5.472, 7.712], [5.168, 4.098, 7.786], [2.117, 0.875, 8.116], [8.907, 6.671, 11.842], [3.246, 7.139, 5.679], [9.157, 5.873, 8.745], [6.569, 0.156, 15.699], [4.23, 7.464, 24.5], [7.184, 5.529, 13.555], [0.732, 10.278, 24.455], [6.095, 10.296, 20.373], [3.814, 6.549, 20.602], [0.732, 3.658, 22.965], [4.232, 8.91, 22.978], [0.706, 3.036, 17.523], [5.984, 5.073, 22.484], [9.279, 4.948, 20.312], [5.83, 6.972, 18.983], [9.257, 6.228, 18.766], [4.231, 3.657, 22.967], [7.62, 6.233, 20.604], [9.679, 1.886, 15.502], [5.983, 10.323, 22.494], [0.731, 5.023, 24.44], [7.729, 10.277, 24.454], [7.734, 5.024, 24.44], [2.482, 5.072, 22.484], [5.523, 1.618, 19.854], [1.136, 7.361, 13.526], [4.245, 2.811, 18.747], [7.729, 2.22, 24.496], [3.697, 6.601, 17.174], [7.729, 7.464, 24.499], [0.844, 9.111, 20.823], [5.98, 6.32, 24.07], [7.688, 7.582, 19.036], [4.229, 2.218, 24.498], [0.732, 8.911, 22.98], [2.385, 5.026, 20.427], [2.511, 2.312, 14.727], [2.482, 2.543, 22.683], [9.482, 7.797, 22.689], [7.731, 8.911, 22.979], [9.48, 10.323, 22.499], [5.685, 5.534, 20.313], [5.98, 7.796, 22.687], [2.48, 10.324, 22.496], [9.48, 6.318, 24.07], [9.48, 1.076, 24.079], [2.481, 6.319, 24.07], [9.853, 5.035, 13.652], [9.282, 3.469, 16.753], [0.731, 2.22, 24.495], [9.553, 10.085, 20.242], [5.98, 1.072, 24.077], [10.476, 0.638, 18.811], [7.363, 2.584, 19.227], [9.376, 8.79, 18.766], [5.919, 4.463, 15.718], [7.701, 8.971, 20.772], [3.684, 3.244, 16.611], [1.338, 6.652, 19.892], [9.48, 2.544, 22.685], [4.235, 10.276, 24.452], [2.749, 1.465, 18.906], [4.232, 5.023, 24.441], [4.346, 9.244, 20.75], [9.076, 3.596, 18.786], [0.636, 4.069, 20.82], [2.646, 8.236, 20.249], [9.482, 5.072, 22.483], [5.979, 2.544, 22.684], [7.73, 3.659, 22.966], [2.482, 7.798, 22.688], [4.14, 3.868, 20.765], [0.601, 5.972, 14.831], [2.481, 1.074, 24.078], [7.708, 3.723, 20.874], [0.731, 7.464, 24.499], [9.057, 10.257, 13.392], [1.312, 1.357, 17.757], [4.487, 2.119, 14.456], [8.496, 5.113, 15.98], [2.746, 5.877, 14.927], [8.432, 0.648, 14.861], [8.0, 0.945, 20.209], [2.754, 4.964, 16.683], [7.533, 2.504, 17.114], [5.908, 4.066, 18.845], [1.018, 5.636, 16.981], [8.18, 7.635, 14.468], [7.234, 2.2, 14.415], [5.871, 2.541, 15.639], [1.878, 0.898, 15.996], [1.985, 2.315, 12.814], [6.602, 9.84, 18.427], [5.225, 7.096, 14.683], [10.01, 8.319, 12.504], [3.525, 7.351, 13.922], [2.928, 4.44, 18.598], [4.631, 9.264, 17.022], [6.918, 6.1, 15.273], [2.401, 8.576, 18.212], [0.369, 7.403, 18.098], [1.52, 3.935, 15.229]]}, "structure_after_r2SCAN": {"cell_angstrom": [10.5, 10.5, 30.0], "elements": "O Si Si O Si Si O O O O O O O O Si Si O Si O O Si O Si O O O O O O O O O Si Si Si Si O Si O O O O O O O O O Si Si Si O O Si O Si Si Si O O Si O Si O O O O O O O O Si O O O O Hf O Hf Hf O O Hf O O Hf O O O O O O O O O Hf O O O O Hf Hf O Hf Hf Hf O O Hf O Hf O O Hf Hf Hf O Hf O Hf Hf O Hf O O O O O O O O O O O O Hf O O Hf O O Hf Hf O O O Ta O O O Ta O Ta O O O O O Ta O O O O Lu Ta O O Ta O Lu O", "tags": "00111101010010011110101010000111100000111001111110000100010111100000100121211221211121122222111212121221122221222221121211111112212111122221121211111111111111111111111111", "positions_angstrom": [[3.792, 8.636, 7.887], [7.759, 6.128, 6.154], [9.838, 1.318, 9.749], [2.8, 8.51, 15.328], [0.008, 8.78, 9.252], [3.473, 8.541, 10.844], [2.529, 9.743, 5.958], [4.149, 4.973, 10.051], [0.84, 8.974, 7.761], [9.602, 7.417, 9.051], [9.82, 1.981, 8.29], [0.315, 0.647, 6.27], [0.638, 8.669, 10.715], [5.934, 2.507, 5.864], [5.158, 8.145, 8.628], [5.719, 10.51, 17.04], [5.177, 1.6, 17.21], [3.166, 0.906, 9.366], [7.551, 7.543, 16.674], [5.305, 6.587, 8.246], [8.748, 8.269, 15.775], [7.894, 6.068, 7.765], [2.997, 5.597, 11.065], [7.062, 10.428, 5.818], [6.411, 3.152, 9.939], [6.581, 5.103, 5.706], [7.075, 1.338, 8.016], [5.059, 8.904, 5.581], [7.426, 7.683, 5.745], [5.006, 8.392, 10.201], [3.539, 8.606, 12.453], [8.51, 1.922, 10.454], [7.97, 3.44, 10.492], [0.003, 4.905, 6.293], [1.467, 10.311, 7.043], [2.9, 5.617, 6.087], [6.392, 8.9, 7.886], [5.436, 4.038, 6.171], [1.839, 4.418, 11.033], [2.757, 7.105, 10.406], [7.973, 4.022, 11.942], [0.161, 3.307, 6.14], [8.515, 2.015, 5.967], [3.525, 5.873, 12.551], [10.248, 7.681, 15.991], [0.539, 1.951, 10.64], [3.023, 2.155, 10.361], [8.506, 5.444, 12.547], [5.94, 2.168, 8.816], [7.073, 1.446, 6.397], [10.377, 5.223, 7.892], [4.625, 1.343, 8.595], [3.629, 8.592, 6.251], [8.7, 4.594, 9.633], [6.535, 8.962, 6.247], [9.963, 1.967, 6.67], [4.356, 5.309, 8.511], [8.838, 9.842, 16.051], [9.2, 5.596, 5.572], [1.806, 2.777, 11.281], [3.096, 10.013, 10.179], [3.28, 8.421, 16.876], [9.689, 10.232, 9.44], [1.372, 5.433, 5.619], [4.016, 4.548, 5.5], [2.956, 5.472, 7.712], [5.168, 4.098, 7.786], [2.117, 0.875, 8.116], [8.796, 6.731, 11.65], [3.246, 7.139, 5.679], [9.157, 5.873, 8.745], [6.535, 0.373, 15.665], [4.169, 7.655, 24.441], [7.155, 5.657, 13.463], [0.672, 10.47, 24.396], [6.045, 10.516, 20.322], [3.789, 6.756, 20.562], [0.671, 3.85, 22.906], [4.172, 9.101, 22.919], [0.84, 3.016, 17.587], [5.923, 5.265, 22.424], [9.225, 5.115, 20.259], [5.772, 7.062, 18.833], [9.178, 6.428, 18.76], [4.17, 3.849, 22.908], [7.525, 6.422, 20.565], [9.757, 1.944, 15.461], [5.923, 10.514, 22.434], [0.67, 5.215, 24.381], [7.669, 10.469, 24.395], [7.673, 5.216, 24.381], [2.421, 5.263, 22.425], [5.533, 1.83, 19.774], [1.012, 7.357, 13.483], [4.235, 2.998, 18.693], [7.668, 2.411, 24.437], [3.3, 6.816, 17.232], [7.668, 7.656, 24.44], [0.781, 9.265, 20.771], [5.92, 6.511, 24.011], [7.598, 7.743, 18.998], [4.169, 2.409, 24.439], [0.671, 9.103, 22.921], [2.35, 5.244, 20.392], [2.47, 2.499, 14.785], [2.422, 2.735, 22.624], [9.421, 7.988, 22.629], [7.671, 9.102, 22.92], [9.42, 10.515, 22.439], [5.627, 5.692, 20.238], [5.92, 7.988, 22.628], [2.42, 10.516, 22.437], [9.42, 6.51, 24.011], [9.419, 1.268, 24.02], [2.42, 6.511, 24.011], [9.834, 5.079, 13.374], [9.513, 3.608, 16.684], [0.671, 2.411, 24.436], [9.49, 10.234, 20.178], [5.92, 1.264, 24.018], [10.527, 0.695, 18.774], [7.385, 2.774, 19.076], [9.28, 8.956, 18.693], [6.055, 4.506, 15.682], [7.623, 9.154, 20.71], [3.457, 3.443, 16.517], [1.354, 6.862, 19.785], [9.42, 2.736, 22.626], [4.175, 10.467, 24.393], [2.847, 1.544, 18.916], [4.172, 5.215, 24.381], [4.303, 9.452, 20.667], [9.119, 3.791, 18.691], [0.591, 4.293, 20.765], [2.6, 8.459, 20.187], [9.422, 5.263, 22.424], [5.919, 2.736, 22.625], [7.669, 3.85, 22.907], [2.421, 7.989, 22.629], [4.11, 4.056, 20.706], [0.338, 5.99, 14.774], [2.421, 1.266, 24.019], [7.677, 3.885, 20.781], [0.671, 7.656, 24.44], [9.134, 10.363, 13.332], [1.431, 1.322, 17.764], [4.472, 2.311, 14.473], [8.706, 5.219, 15.756], [2.541, 5.913, 14.966], [8.502, 0.754, 14.791], [7.985, 1.114, 20.051], [2.447, 5.083, 16.746], [7.648, 2.664, 16.985], [5.892, 4.224, 18.742], [0.665, 5.598, 17.059], [8.331, 7.69, 14.326], [7.284, 2.22, 14.234], [5.988, 2.565, 15.521], [1.961, 0.985, 15.948], [1.987, 2.441, 12.838], [6.482, 9.966, 18.367], [5.153, 7.042, 14.673], [9.932, 8.345, 12.466], [3.437, 7.314, 13.923], [2.901, 4.596, 18.591], [4.547, 9.418, 16.88], [6.936, 6.133, 15.204], [2.282, 8.96, 18.124], [0.292, 7.578, 18.07], [1.154, 4.004, 15.266]]}, "run_times": ["melt and quench of 2 cells with the learned potential PET-MAD, 64 runs (170 atoms): 3,289 to 6,056 s each on 4 vCPUs (AMD EPYC, Intel Xeon).", "r²SCAN relaxation, 127 runs (170 atoms): 133 to 1,243 s each on 16 vCPUs (AMD EPYC, Intel Xeon).", "HSE06 single point, 4 runs (170 atoms): 658 to 1,104 s each on 16 vCPUs (AMD EPYC, Intel Xeon)."]}